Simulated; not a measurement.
{"formula": "Mn3O4", "space_group": "I4_1/amd", "property": "the optical frequencies, with the atoms that move in each", "method": {"name": "lattice dynamics at Γ, starting from the crystal as relaxed in PBE+D3", "program": "our DFT code", "run_in": "PBE+D3", "as_run": ["Our DFT code calculated the vibrations at Γ by perturbation theory in PBE+D3, for the relaxed crystal, in its magnetic order and averaged over that order's domains."], "in_general": "The harmonic frequencies at the zone centre of the primitive cell are calculated in the ground state's own method and magnetic order, for a metal or an insulator. They leave out the longitudinal shift, anharmonicity and the rest of the zone, so they can't show that a crystal is stable. Against 15 or more crystals' measurements, r²SCAN's and HSE06's highest frequency was typically 2 or 3% off, more if soft. Our DFT code gives the force constants, or VASP the forces on displaced atoms, from which our own scripts take them. The scripts impose the crystal's symmetry and the acoustic sum rule, and find the modes."}, "notes": ["Our DFT code calculated the vibrations at Γ by perturbation theory in PBE+D3, for the relaxed crystal, in its magnetic order and averaged over that order's domains."], "caution": "Some of these results are doubtful; see the notes after them.", "structure": {"origin_choice": 2, "cell": {"a": 5.728, "c": 9.433}, "sites": [["Mn", "4a", 0, 0.75, 0.125], ["Mn", "8d", 0, 0, 0.5], ["O", "16h", 0, 0.0248, 0.2556]], "relaxed_in": "PBE+D3", "starting_structure": "a measured one from the Crystallography Open Database"}, "values": {"lowest_optical_vibration_at_Γ_in_cm⁻¹": 112, "highest_vibration_at_Γ_without_the_longitudinal_shift_in_cm⁻¹": 594}, "notes_on_the_results": {"notes": ["Optical vibrations at Γ in cm⁻¹, each with the element that has the largest share of its kinetic energy: 112 (×2, 82% Mn), 144 (×2, 94% Mn), 151 (×2, 79% Mn), 160 (74% Mn), 165 (93% Mn), 173 (96% Mn), 205 (82% Mn), 214 (×2, 56% O), 245 (88% Mn), 249 (67% O), 270 (×2, 85% O), 278 (100% O), 330 (53% Mn), 334 (76% O), 349 (×2, 53% O), 360 (82% Mn), 371 (100% O), 386 (100% O), 408 (64% O), 442 (82% O), 467 (×2, 94% O), 468 (×2, 67% O), 489 (88% O), 533 (×2, 100% O), 561 (×2, 72% O), 563 (80% O), 575 (98% O), 586 (100% O), 594 (85% O). In a polar crystal these are the transverse frequencies.", "Each element's frequency in cm⁻¹, if one of its atoms moved in every primitive cell, all in step, with the other atoms held, as a root mean square over sites and directions: Mn 262 and O 425. The root mean square of all the frequencies at Γ, with the three acoustic ones as zero, is 364 cm⁻¹."], "on_the_method": {"caveats": ["D3's coefficients change steeply with this crystal's size, which may have given it a false cell, energy, modulus or magnetic order."]}}, "run_times": {"this_calculation": ["Our DFT code, PBE+D3 DFPT Γ-point phonons with their ground state (14 atoms, 144 k-points, spin-polarised): 20 min on 16 vCPUs (Intel Xeon)."]}}